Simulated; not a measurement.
{"formula": "ScNbN2", "space_group": "P6_3/mmc", "property": "band gap under pressure", "method": {"name": "r²SCAN, from cells of slightly less and more volume with the shape and atoms relaxed, at 0 K", "program": "dft", "known_error": "In our tests of r²SCAN on nine mostly stiff crystals without moments, the gap's dE/d ln V was on average 1.0 eV from the measured one and its dE/dP 7 meV per GPa, though a soft crystal's error per GPa can be many times that."}, "caution": "Some of these results are doubtful; see the notes after them.", "structure": {"cell": {"a": 3.068, "c": 10.591}, "sites": [["Sc", "2a", 0, 0, 0], ["Nb", "2c", "1/3", "2/3", 0.25], ["N", "4f", "1/3", "2/3", 0.6234]], "relaxed_in": "r²SCAN", "starting_structure": "a calculated one, made by putting other elements into a structure from the Materials Project or the Crystallography Open Database and relaxing it with the learned potential PET-OMat"}, "values": {"gap_slope_with_pressure_meV_per_GPa": -1.8, "gap_slope_with_log_volume_eV": 0.5, "least_direct_gap_slope_with_log_volume_eV": 0.5, "hydrostatic_bulk_modulus_GPa": 278}, "ground_state": {"method": "r²SCAN", "program": "dft", "energy_above_hull_meV_per_atom": 0, "band_gap_eV": 0.06, "magnetic_order": "none"}, "notes_on_the_results": {"notes": ["With 1% less and more volume (steps of 0.01 in ln V), and the shape and atoms relaxed, the pressure changes by +2.84 and −2.72 GPa, which is a bulk modulus of 278 GPa. Each 1% of volume changes a by 0.33% and c by 0.33%.", "The r²SCAN gap changes by −5 meV when squeezed and by +5 meV when stretched, so dE/d ln V is 0.50 eV and dE/dP is −1.8 meV per GPa.", "The gap stays direct, so the least direct gap has nearly the same slope.", "A slope of under 1 eV in the volume is within the method's error, so even its sign is unsure.", "The remaining notes are on the crystal's structure and ground state.", "In r²SCAN, a gap as narrow as this crystal's is often half the real one, or less."]}, "run_times": {"this_property": ["r²SCAN relaxation in a fixed cell, 5 runs (8 atoms, 1,280 k-points): from 5 s to 7 s (both of those: 1 step) on 16 vCPUs (AMD EPYC), summing to 30 s.", "r²SCAN single point with band energies, 2 runs (8 atoms, 676 k-points, bands at 212 k-points): 13 to 14 s each on 4 vCPUs (AMD EPYC).", "Together these used 9.8 vCPU-minutes."]}}